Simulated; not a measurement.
{"material": "amorphous SiO₂/largely crystalline HfO₂ with an oxide layer of 50% Mo and 50% Pm", "family": "dipole layers between amorphous silica and largely crystalline hafnia", "design": {"dopant": "Mo", "codopant": "Pm", "share": 50}, "added_cations_1e14_per_cm2": {"Mo": 3.63, "Pm": 3.63}, "method": "Learned potentials made this structure. NEP89 quenched the two films, and PET-MAD relaxed them, and then, with every mass set to 25 u, melted the middle of the stack at 5000 K, held it at 3200 K for 4.5 ps, cooled it to 1400 K in 9 ps and then to 100 K, and relaxed it. r²SCAN in our DFT code at 500 eV (PAW, Γ point, dipole correction) then relaxed it for up to 12 steps, towards 0.12 eV/Å. Atoms tagged 0 stayed where the potentials put them, and those tagged 2 moved as one body. The undoped stacks' and crystalline oxides' values were calculated beforehand in our DFT code, with the same PAW files. A threshold shift is the vacuum step of a blank, which is the same stack with a layer of HfO₂, less this stack's. The learned potential is poor for open 4f shells, so it melted La in place of Pm, and only the DFT relaxation tells the two apart. There Pm is trivalent, with its 4f electrons held in the core, so their levels are left out of the gap.", "check_against_measurements": "This method missed its check: for six elements, differences between mean shifts were 0.32 V off, where 0.25 was allowed and predicting no change gives 0.44. That supports a large change's direction, and not its size. The other quantities are unchecked. No measured shift was compared for Mo. No measured shift was compared for Pm.", "limits": "There is no silicon channel, gate metal or fixed charge, and the layer was put at the interface by hand. The potentials have no explicit long-range electrostatics. PET-MAD's energies favour large dipoles more than r²SCAN's do, so it probably exaggerates differences between layers. The slab's free faces can set its gap. The melt's height is fixed by an assumed volume for each oxide, which the added thickness mostly repeats.", "note": "This is one small glass. Its step scatters from glass to glass by 0.6 to 1.2 V, depending on the layer, so only the mean of many is a prediction. A state's shares are as our DFT code divides it among the atoms, and another division would give other shares.", "caution": "Some of these results are doubtful; see the notes after them.", "zero_of_the_shifts": "The blank only adds HfO₂ to HfO₂, which should shift nothing, yet its vacuum step lies 0.26 ± 0.05 V from that of the stack with no layer, for an unknown cause. So the zero of these shifts is unsure by about that much, and those from the blank were mostly more negative than the measured ones.", "threshold_shift_of_all_cells_V": {"mean": -0.366, "standard_error": 0.074, "cells": 124, "mean_from_the_stack_with_no_layer": -0.095}, "r2SCAN": {"vacuum_step_hafnia_less_silica_eV": -0.742, "slab_gap_eV": 2.533, "highest_filled_state_shares": {"Si": 0.0, "O": 0.95, "Hf": 0.04, "Pm": 0.0, "Mo": 0.0}, "lowest_empty_state_shares": {"Si": 0.01, "O": 0.38, "Hf": 0.0, "Pm": 0.01, "Mo": 0.6}, "threshold_shift_V": -0.654, "largest_force_left_eV_per_angstrom": 0.55, "dopants": {"Mo": {"effective_coordination_number": 3.89, "oxygen_bond_angstrom": 1.775, "share_of_its_oxygens_on_Si": 0.25, "share_of_its_oxygens_on_Hf": 0.19}, "Pm": {"effective_coordination_number": 5.46, "oxygen_bond_angstrom": 2.354, "share_of_its_oxygens_on_Si": 0.12, "share_of_its_oxygens_on_Hf": 0.65}}, "Si_O_Si_bridges": 45, "oxygens_on_one_Si": 6, "O_O_bonds": 0}, "structure_from_the_learned_potentials": {"cell_angstrom": [10.5, 10.5, 30.0], "elements": "Si O O Si O O O O O O O O O O Si O O O O Si O Si O Si O O O Si O O Si O Si Si O O O O O Si O O Si Si Si Si Si O O O O O O Si Si O O O Si Si Si Si O O O O O O Si Si O O O O Hf O O Hf Hf O O Hf O O O O O Hf Hf O O Hf Hf O O Hf O O O O O Hf O O O Hf Hf Hf O O Hf O O O Hf O O O O O O O O Hf O Hf Hf Hf Hf O O O O O O O O Hf Hf Hf Hf O O O O O Pm Pm Mo O O Pm O Mo O Mo O O O O O Pm O O O O O Mo O O", "tags": "10011111001101001000000010101101100110010001010000011001001111001111100122122122222111111222112121112121222112121222112211221121211122121222111111111111111111111111111111", "positions_angstrom": [[4.607, 4.86, 9.561], [6.033, 1.217, 6.281], [3.886, 8.082, 8.597], [3.354, 5.914, 12.026], [3.52, 1.9, 16.414], [9.187, 6.369, 12.866], [10.346, 0.686, 9.585], [5.836, 3.929, 10.115], [4.447, 2.524, 8.008], [1.002, 2.716, 5.244], [2.12, 4.878, 11.672], [7.126, 1.897, 10.506], [8.086, 0.843, 7.967], [1.481, 7.731, 9.731], [3.244, 1.565, 8.537], [6.092, 9.52, 7.813], [0.68, 2.971, 10.534], [9.304, 9.105, 8.016], [6.905, 5.936, 6.01], [1.547, 9.244, 5.848], [5.449, 5.414, 8.26], [9.769, 4.477, 8.477], [0.288, 3.91, 7.377], [2.596, 6.413, 5.971], [6.687, 0.185, 12.336], [10.462, 9.365, 5.569], [8.197, 10.006, 10.281], [6.982, 0.121, 6.983], [4.107, 7.518, 15.01], [3.026, 4.274, 9.368], [2.14, 1.703, 5.859], [8.103, 4.3, 11.417], [4.405, 9.061, 14.565], [4.805, 9.402, 8.784], [7.857, 9.764, 5.915], [8.612, 3.491, 9.12], [2.566, 7.335, 12.174], [8.753, 5.523, 7.787], [1.642, 5.239, 5.373], [2.74, 0.69, 11.352], [5.622, 3.816, 6.108], [9.032, 7.354, 5.952], [8.516, 5.862, 6.223], [7.835, 0.709, 11.314], [4.952, 2.414, 6.457], [0.115, 1.534, 10.987], [9.152, 8.893, 6.381], [4.192, 6.049, 5.952], [2.104, 0.169, 5.307], [2.278, 7.878, 5.266], [9.487, 4.816, 5.362], [2.92, 1.694, 10.099], [1.307, 1.028, 12.004], [5.515, 5.344, 6.624], [2.284, 7.912, 8.348], [5.28, 9.58, 10.353], [2.138, 6.531, 7.526], [2.01, 1.713, 7.495], [9.039, 10.414, 8.942], [1.744, 8.313, 11.209], [1.579, 4.318, 10.249], [7.387, 3.452, 10.204], [3.814, 0.082, 8.375], [1.738, 9.137, 7.452], [0.35, 5.141, 9.534], [9.24, 1.36, 11.867], [4.221, 5.549, 13.314], [4.143, 0.79, 12.185], [5.247, 10.043, 11.904], [0.465, 4.179, 5.787], [3.65, 2.209, 5.51], [4.777, 8.922, 12.952], [7.223, 10.051, 24.689], [1.975, 3.04, 24.707], [7.386, 8.269, 20.693], [1.975, 10.044, 24.694], [4.419, 6.537, 24.756], [9.99, 6.329, 19.308], [5.848, 3.04, 23.215], [9.663, 3.044, 24.753], [7.223, 3.047, 24.683], [0.602, 10.045, 23.223], [9.664, 6.547, 24.746], [9.218, 9.67, 17.384], [6.32, 8.558, 19.009], [4.141, 9.184, 17.8], [0.902, 3.046, 21.12], [4.862, 10.026, 19.528], [7.332, 4.716, 20.555], [1.975, 6.547, 24.705], [4.419, 3.035, 24.75], [0.605, 3.046, 23.232], [2.332, 4.831, 20.66], [8.834, 4.654, 19.086], [9.988, 4.795, 22.937], [2.946, 0.074, 16.955], [2.011, 8.292, 22.743], [3.54, 0.987, 18.897], [6.228, 0.959, 19.023], [0.946, 1.45, 19.141], [7.26, 8.294, 22.738], [0.064, 8.182, 16.91], [9.986, 8.296, 22.931], [0.817, 6.551, 21.161], [2.014, 4.797, 22.75], [8.518, 8.295, 24.32], [3.267, 1.287, 24.328], [7.525, 1.346, 20.6], [3.319, 9.799, 20.769], [7.261, 4.802, 22.734], [2.311, 1.383, 20.592], [4.418, 10.037, 24.753], [8.592, 6.666, 20.652], [9.664, 10.045, 24.746], [8.514, 1.295, 24.317], [7.258, 1.296, 22.731], [8.687, 3.011, 20.925], [6.091, 6.559, 21.058], [9.987, 1.298, 22.933], [4.731, 1.288, 22.932], [8.62, 9.884, 20.388], [6.194, 2.973, 21.029], [4.737, 4.791, 22.94], [3.267, 8.287, 24.329], [3.368, 3.151, 20.432], [1.921, 8.268, 20.669], [8.515, 4.795, 24.32], [10.192, 10.337, 19.1], [5.849, 10.041, 23.22], [6.085, 6.797, 16.337], [0.915, 4.831, 19.284], [6.132, 10.036, 21.176], [2.011, 1.3, 22.743], [4.735, 8.289, 22.938], [6.683, 3.296, 13.494], [7.224, 6.546, 24.699], [0.816, 10.106, 21.013], [0.605, 6.546, 23.228], [5.854, 6.541, 23.226], [3.27, 4.788, 24.333], [10.112, 3.086, 19.433], [5.639, 9.919, 15.184], [9.188, 4.008, 14.168], [6.099, 4.785, 18.964], [9.175, 7.052, 17.668], [4.962, 4.503, 15.698], [4.938, 6.645, 18.534], [7.069, 10.284, 16.989], [7.887, 4.521, 13.244], [3.184, 6.69, 20.162], [4.343, 5.98, 10.712], [4.985, 1.904, 14.705], [0.436, 3.46, 17.289], [5.311, 6.028, 14.955], [3.118, 9.952, 14.998], [9.736, 7.963, 13.286], [1.177, 9.898, 17.384], [6.34, 1.849, 16.399], [0.319, 8.658, 11.919], [3.252, 4.667, 18.003], [2.175, 4.438, 15.385], [4.937, 2.883, 18.22], [2.614, 9.644, 10.931], [8.899, 1.463, 18.946], [1.22, 6.446, 17.081], [0.07, 7.969, 14.871], [8.394, 8.958, 13.512], [1.701, 4.676, 16.989], [6.862, 5.96, 13.945], [0.498, 8.244, 19.153]]}, "structure_after_r2SCAN": {"cell_angstrom": [10.5, 10.5, 30.0], "elements": "Si O O Si O O O O O O O O O O Si O O O O Si O Si O Si O O O Si O O Si O Si Si O O O O O Si O O Si Si Si Si Si O O O O O O Si Si O O O Si Si Si Si O O O O O O Si Si O O O O Hf O O Hf Hf O O Hf O O O O O Hf Hf O O Hf Hf O O Hf O O O O O Hf O O O Hf Hf Hf O O Hf O O O Hf O O O O O O O O Hf O Hf Hf Hf Hf O O O O O O O O Hf Hf Hf Hf O O O O O Pm Pm Mo O O Pm O Mo O Mo O O O O O Pm O O O O O Mo O O", "tags": "10011111001101001000000010101101100110010001010000011001001111001111100122122122222111111222112121112121222112121222112211221121211122121222111111111111111111111111111111", "positions_angstrom": [[4.606, 4.841, 9.551], [6.033, 1.217, 6.281], [3.886, 8.082, 8.597], [3.369, 5.912, 11.993], [3.404, 1.556, 16.59], [9.255, 6.013, 12.913], [10.353, 0.688, 9.565], [5.821, 3.899, 10.099], [4.447, 2.524, 8.008], [1.002, 2.716, 5.244], [2.113, 4.896, 11.648], [7.109, 1.835, 10.424], [8.086, 0.843, 7.967], [1.484, 7.703, 9.729], [3.244, 1.565, 8.537], [6.092, 9.52, 7.813], [0.694, 2.965, 10.51], [9.304, 9.105, 8.016], [6.905, 5.936, 6.01], [1.547, 9.244, 5.848], [5.449, 5.414, 8.26], [9.769, 4.477, 8.477], [0.288, 3.91, 7.377], [2.596, 6.413, 5.971], [6.71, 0.177, 12.32], [10.462, 9.365, 5.569], [8.22, 9.979, 10.271], [6.982, 0.121, 6.983], [4.477, 7.353, 14.989], [3.024, 4.254, 9.353], [2.14, 1.703, 5.859], [7.974, 4.128, 11.563], [4.739, 8.875, 14.56], [4.805, 9.402, 8.784], [7.857, 9.764, 5.915], [8.612, 3.53, 9.178], [2.618, 7.338, 12.169], [8.753, 5.523, 7.787], [1.642, 5.239, 5.373], [2.74, 0.658, 11.365], [5.622, 3.816, 6.108], [9.032, 7.354, 5.952], [8.516, 5.862, 6.223], [7.835, 0.689, 11.284], [4.952, 2.414, 6.457], [0.12, 1.533, 10.973], [9.152, 8.893, 6.381], [4.192, 6.049, 5.952], [2.104, 0.169, 5.307], [2.278, 7.878, 5.266], [9.487, 4.816, 5.362], [2.943, 1.665, 10.109], [1.3, 1.025, 11.994], [5.515, 5.344, 6.624], [2.284, 7.912, 8.348], [5.28, 9.58, 10.342], [2.138, 6.531, 7.526], [2.01, 1.713, 7.495], [9.044, 10.413, 8.938], [1.721, 8.266, 11.226], [1.579, 4.318, 10.236], [7.361, 3.411, 10.234], [3.814, 0.082, 8.375], [1.738, 9.137, 7.452], [0.346, 5.144, 9.527], [9.23, 1.37, 11.83], [4.251, 5.499, 13.242], [4.137, 0.713, 12.212], [5.279, 10.014, 11.901], [0.465, 4.179, 5.787], [3.65, 2.209, 5.51], [4.92, 8.838, 12.916], [7.076, 9.433, 24.847], [1.828, 2.422, 24.864], [7.212, 7.65, 20.861], [1.828, 9.426, 24.852], [4.272, 5.919, 24.913], [9.847, 5.744, 19.342], [5.7, 2.422, 23.373], [9.516, 2.426, 24.91], [7.076, 2.429, 24.84], [0.455, 9.427, 23.38], [9.517, 5.929, 24.904], [9.14, 9.167, 17.516], [6.034, 7.867, 19.223], [4.531, 9.138, 17.607], [0.738, 2.424, 21.244], [4.773, 9.468, 19.601], [7.234, 4.098, 20.711], [1.828, 5.929, 24.863], [4.272, 2.416, 24.908], [0.458, 2.428, 23.389], [2.127, 4.224, 20.827], [8.715, 4.053, 19.205], [9.841, 4.176, 23.095], [2.966, -0.336, 16.989], [1.864, 7.674, 22.9], [3.367, 0.417, 19.038], [6.089, 0.45, 19.209], [0.772, 0.793, 19.262], [7.112, 7.676, 22.895], [-0.056, 7.684, 16.957], [9.839, 7.678, 23.089], [0.643, 5.92, 21.301], [1.867, 4.179, 22.907], [8.37, 7.677, 24.477], [3.12, 0.669, 24.486], [7.374, 0.77, 20.776], [3.171, 9.092, 20.744], [7.114, 4.184, 22.891], [2.13, 0.77, 20.716], [4.271, 9.419, 24.911], [8.442, 6.093, 20.701], [9.517, 9.427, 24.903], [8.367, 0.677, 24.474], [7.111, 0.677, 22.889], [8.561, 2.42, 21.054], [5.953, 5.911, 21.214], [9.84, 0.68, 23.09], [4.584, 0.67, 23.089], [8.45, 9.27, 20.549], [6.054, 2.364, 21.217], [4.59, 4.173, 23.098], [3.12, 7.669, 24.486], [3.184, 2.557, 20.543], [1.745, 7.644, 20.822], [8.368, 4.176, 24.478], [9.993, 9.703, 19.288], [5.702, 9.422, 23.378], [5.518, 5.87, 16.681], [0.795, 4.232, 19.376], [5.96, 9.456, 21.311], [1.864, 0.681, 22.901], [4.588, 7.67, 23.095], [6.827, 2.826, 13.697], [7.077, 5.928, 24.857], [0.682, 9.498, 21.193], [0.458, 5.927, 23.386], [5.706, 5.923, 23.383], [3.123, 4.17, 24.491], [9.974, 2.478, 19.527], [6.012, 9.705, 15.137], [9.343, 3.632, 14.182], [5.988, 4.084, 19.168], [9.049, 6.521, 17.74], [4.715, 3.91, 15.199], [4.825, 5.895, 18.934], [6.989, 10.045, 17.183], [7.936, 4.122, 13.424], [3.006, 6.052, 20.328], [4.342, 5.978, 10.674], [4.984, 1.537, 14.937], [0.384, 2.859, 17.397], [5.216, 5.559, 14.999], [3.487, 9.837, 15.005], [9.628, 7.668, 13.233], [1.307, 9.166, 17.336], [6.196, 1.555, 16.714], [0.29, 8.463, 11.966], [3.21, 4.16, 18.067], [2.005, 3.998, 15.465], [4.723, 2.302, 18.44], [2.548, 9.622, 10.939], [8.72, 0.86, 19.09], [1.032, 5.866, 17.209], [-0.265, 7.775, 14.924], [8.174, 8.489, 13.173], [1.611, 4.125, 17.099], [6.947, 5.482, 14.337], [0.351, 7.689, 19.283]]}, "notes_on_the_results": {"known_limit": "Where our DFT code holds a lanthanide's 4f shell in the core, it uses pslibrary's PAW files with an added f projector. That projector was set by agreement with VASP, so a repeat in VASP isn't wholly independent. "}, "run_times": ["melt and quench of 2 cells with the learned potential PET-MAD, 64 runs (170 atoms): 2,472 to 7,018 s each on 4 vCPUs (AMD EPYC, Intel Xeon).", "r²SCAN relaxation in our DFT code, 126 runs (170 atoms): 130 to 1,284 s each on 16 vCPUs (AMD EPYC, Intel Xeon).", "HSE06 single point in our DFT code, 4 runs (170 atoms): 498 to 1,972 s each on 16 vCPUs (AMD EPYC, Intel Xeon)."]}